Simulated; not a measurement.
{"formula": "MgMn2I6", "space_group": "C2/m", "property": "magnetocrystalline anisotropy and orbital moments", "method": {"name": "r²SCAN with spin–orbit coupling, in the projected form, by second variation", "program": "dft", "known_error": "On insulators with first-row d³ or high-spin d⁵ ions in our tests, it missed the measured anisotropy by up to 0.35 meV per magnetic atom. On eight of those in the DFT code, second variation missed by up to 0.13 meV, which was half of that crystal's measured value, and gave the wrong sign for one with a tiny anisotropy. r²SCAN has no unique form for spins that can tilt. On 60 random magnets with small cells, in the DFT code but with older PAW data and coarser k-meshes, the spin–orbit part in its multicollinear form, which we trust less, differed from the projected form's by a median of 21%, and had the other sign for 6. In the projected form, second variation came within 10% of self-consistent runs for 56 of the 58 of those that had both."}, "notes": ["These values belong to the calculated collinear order, which may well not be the real one, and another order would have others.", "The anisotropy is for 0 K, and includes the dipolar energy. We haven't tested the orbital moments against measurements.", "An element's sites are numbered as they come in the structure.", "The remaining notes are on the crystal's structure and ground state.", "In our tests on five chlorides and bromides, the gap in r²SCAN with a U was up to 1.5 eV too narrow.", "With spin–orbit coupling a gap in r²SCAN+U+rVV10 is usually too narrow, so it needn't be nearer the real one than the gap without.", "r²SCAN+U+rVV10 can choose the wrong magnetic order, or give one to a crystal that really has none."], "caution": "Some of these results are doubtful; see the notes after them.", "values": {"anisotropy_constant_MJ_per_m3": 0.0097, "anisotropy_energy_meV_per_magnetic_atom": 0.0093, "easy_axis": "[3 0 −1]", "hard_axis": "[0.18 0 1]", "direction_is_clear_of_the_known_error": false, "orbital_moments_μB": {"spins along [3 0 −1]": {"Mn": 0.026, "I1": 0.003, "I2": 0.004, "I3": 0.001}, "spins along b": {"Mn": 0.026, "I1": 0.003, "I2": 0.005, "I3": 0.002}}}, "structure": {"cell": {"a": 18.236, "b": 4.148, "c": 8.384, "beta": 104.14}, "sites": [["Mg", "2a", 0, 0, 0], ["Mn", "4i", 0.3334, 0, 0.6667], ["I", "4i", 0.1652, 0, 0.0878], ["I", "4i", 0.1684, 0, 0.5789], ["I", "4i", 0.4984, 0, 0.7541]], "relaxed_in": "r²SCAN+U+rVV10 (U = 1.7 eV on Mn)", "starting_structure": "a calculated one from the Alexandria database"}, "ground_state": {"method": "r²SCAN+U+rVV10", "program": "dft", "energy_above_hull_meV_per_atom": 0, "magnetic_order": "antiferromagnetic"}, "notes_on_the_results": {"notes": ["In the calculated order, spins are parallel out to 4.15 Å, and opposed in 1/3 of the Mn–Mn pairs at 7.18 Å and in 2/3 at 7.29 Å. The real crystal's pattern can be another.", "Spin–orbit coupling is added to the collinear state by second variation. In r²SCAN the spin moments within atomic spheres are Mn ±4.57, I1 ±0.05, I2 ±0.08 μB. This calculation leaves out the U, so its moments and gap differ from the ground state's. Without spin–orbit coupling, and on a rough k-mesh, the gap is about 2.3 eV.", "The easiest direction comes out as [3 0 −1]. Spins along b cost 0.0093 meV per magnetic atom more, and along [0.18 0 1], the hardest, 0.1008. The barrier between the first two is K = 0.0097 MJ/m³, to within about 0.0002 from the k-points and their smearing. K is less than semilocal functionals usually miss by in an insulator, so which direction is easier isn't settled.", "In meV per magnetic atom, the energy along b less that along [3 0 −1] is made of +0.065 from spin–orbit coupling in second variation and −0.056 from the dipolar fields between the atoms (without a sample's shape). Half the change in each element's spin–orbit energy is Mg +0.000, Mn +0.012, I +0.037. That splits what two elements cause together equally between them, and would add up to the first part if second order were exact.", "Orbital moments are means over a site's atoms, projected on orthogonalised (Löwdin) atomic orbitals, in second variation, and positive where parallel to the atom's spin.", "The dipolar part is summed over the spin density of the run without spin–orbit coupling. It leaves out each atom's field on itself, taking an atom to be all the points that lie nearest to it.", "In its projected form, r²SCAN sees the spin density only along the direction that is being tested, so a tilt of the spins away from that direction has no exchange field.", "The finest k-mesh has 192 points, with a smearing of 0.05 eV. The directions are compared by their free energies at that smearing. The PAW data and the cutoff, of 528 eV, are the defaults of the DFT code.", "The remaining notes are on the crystal's structure and ground state.", "The ground state's band edges weren't searched for again with spin–orbit coupling, so its gap with that may be too wide."]}, "run_times": {"this_property": ["r²SCAN single point (18 atoms, 24 k-points, spin-polarised): 77 s on 8 vCPUs (Intel Xeon).", "NumPy and SciPy, dipolar sum over the spin density: 29 s on 8 vCPUs (Intel Xeon).", "r²SCAN single point with force-theorem magnetic anisotropy, continued from the converged state, 2 runs (18 atoms, 24 k-points, spin-polarised): 83 s and 7.6 min (192-point k-mesh for the non-self-consistent bands) on 8 vCPUs (Intel Xeon).", "Together these used 86 vCPU-minutes."]}}